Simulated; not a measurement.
{"formula": "BiN2F5", "space_group": "Immm", "property": "electric field gradients and quadrupole couplings", "method": {"name": "r²SCAN+rVV10", "program": "dft", "known_error": "In our tests on 74 crystals, 83 quadrupole couplings of various elements lay typically 10% from the measured ones, and within 25% four times in five, though small ones can be far off."}, "notes": ["The gradients are for atoms at rest. Vzz is the tensor's principal value of largest size. A coupling is the size of eQVzz/h, for the isotope's tabulated quadrupole moment Q (Stone, IAEA, INDC(NDS)-0833, 2021, and for Bi arXiv:2503.19488). A site's number counts its element's sites in the structure's order. The gradients are calculated with harder PAW data than usual, which can change the gradients at elements other than Bi by about a tenth.", "Spin–orbit coupling is left out, which can move the gradients at and beside Bi. In our tests it moved some heavy elements' by next to nothing, and Bi's in Bi₂Se₃ by over half."], "caution": "The crystal's structure or ground state is in some doubt; see the notes after the results.", "structure": {"cell": {"a": 4.274, "b": 7.269, "c": 8.795}, "sites": [["Bi", "2a", 0, 0, 0], ["N", "4h", 0, 0.0752, 0.5], ["F", "2b", 0, 0.5, 0.5], ["F", "8l", 0, 0.1897, 0.1587]], "relaxed_in": "r²SCAN+rVV10", "starting_structure": "a calculated one from the Alexandria database"}, "values": {"sites": {"Bi": {"Vzz_1e21_V_per_m2": 70.1, "asymmetry": 0.03, "Vzz_axis": "along a (towards a neighbouring F)", "isotope": "209Bi", "quadrupole_coupling_size_MHz": 715, "highest_NQR_line_MHz": 119}, "N": {"Vzz_1e21_V_per_m2": -11.4, "asymmetry": 0.01, "isotope": "14N", "quadrupole_coupling_size_MHz": 5.63, "highest_NQR_line_MHz": 4.24}, "F1": {"Vzz_1e21_V_per_m2": 18.5, "asymmetry": 0.05}, "F2": {"Vzz_1e21_V_per_m2": 22.0, "asymmetry": 0.05}}}, "ground_state": {"method": "r²SCAN+rVV10", "program": "dft", "energy_above_hull_meV_per_atom": 62, "magnetic_order": "none"}, "notes_on_the_results": {"notes": ["By Löwdin's projections, Bi's p orbital along the axis of Vzz holds 0.44 electrons, and the two across it 0.44 each on average. These counts move charge from anions to cations, so they compare only between sites with like neighbours, and to about 0.03 electron. In our tests an imbalance of under 0.2 electron followed the gradient poorly.", "The remaining notes are on the crystal's structure and ground state.", "The crystal's relaxation began in space group P-1 with 8 atoms in the primitive cell, and ended within 0.03 Å of the higher symmetry of space group Immm.", "Spin–orbit coupling narrows the gap in r²SCAN+rVV10 little, if at all. In our tests on such compounds of Pb, Bi or Po, that gap was typically 20 to 30% narrower than HSE06's, which may itself be too wide."]}, "run_times": {"this_property": ["r²SCAN+rVV10 single point with electric field gradients (8 atoms, 288 k-points, 800 eV cutoff): 20 s on 4 vCPUs (AMD EPYC).", "r²SCAN+rVV10 single point (8 atoms, 288 k-points): 21 s on 4 vCPUs (AMD EPYC).", "Together these used 2.7 vCPU-minutes."]}}